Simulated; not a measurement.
{"step": "Al(CH3)3* → Al(CH3)2* + CH3*", "covered_by": "Al*, 23 in the cell, or 15.7 a nm²", "face": "θ-CuAl₂(001)", "about": "Part of a network of reactions for the thermal atomic layer deposition of CuAl2 on itself. The slab was cut from the crystal at rev-vdW-DF2's lattice (a = 6.044, c = 4.870 Å), and is 7.1 Å thick, with its lowest 55% of atoms held and Al outermost. In rev-vdW-DF2 it had the lowest surface energy of 29 endings of 9 low-index faces that aren't polar, each in its smallest cell, at chemical potentials midway between those of the film's equilibria with its two neighbouring solids. In rev-vdW-DF2's tests of this slab with Cl, CO and an adatom, a finer k-mesh than the energies' moved an energy of adsorption by up to 0.07 eV (5.8%), a wider cell (where the site was the same) by 0.02 eV (1.8%), and more held layers by 0.10 eV (8.0%), where the percentages are of those energies' mean size. The film is taken to be this form of the crystal, though it may grow in another, or be amorphous.", "method": "Plane-wave PAW DFT in our DFT code. rev-vdW-DF2 made the structures and vibrations, from starts that learned potentials proposed, and r²SCAN+rVV10, optB88-vdW and RPBE are single points on those structures. optB88-vdW is close kin to rev-vdW-DF2, so their agreement shows little. RPBE has no dispersion, so it binds large fragments too weakly, to the slab and to each other. A star marks what is adsorbed. Energies are electronic, with no zero-point energy unless they say so. PET-MAD ran with D3 dispersion. The slab is Al64Cu24, with its lowest 48 atoms held, in a cell of 1.46 nm² by 27.5 Å, with a dipole correction. Its k-mesh is 3×3 for structures and 3×3 for energies, which are extrapolated from a Gaussian smearing of 0.2 eV. Each energy had a search for lower electronic states. rev-vdW-DF2's also tested for a magnet, and the other methods have spin only where it found one. In a bond or a structure the slab's atoms are marked (s) and the layer's (l), and z is from the slab's highest atom under the layer alone. Atoms count as bonded within 1.22 times the sum of their covalent radii plus 0.1 Å, and hollows of different stacking aren't told apart. Wavenumbers are with the slab held still, so by the reduced mass the stretch of a bond to one of its atoms is too low, by up to about half where that atom is much the lighter. The layer is held still too, so the stretch of a heavy atom's bond to one of its light atoms can be several times too low. The layer serves as the surface. Its atoms stay near their places in the lowest arrangement found in which all touch the slab, and none of the slab's moves by over about 1.8 Å. Each energy is taken against that layer alone. Whatever the equation names is added to the whole layer. Whether such a layer would form, or last at a process's temperature, isn't tested here. Each reactant and product is at its lowest found, in a cell of its own with the whole layer.", "the_layer_alone_in_rev-vdW-DF2": {"copies_by_their_bonds": {"Al to 4 Al and 1 Cu": 7, "Al to 1 Al": 6, "Al to 2 Al": 5, "Al to 3 Al": 3, "no bond to the slab": 2}, "contacts_of_bonding_length_between_copies": {"Al–Al": 59}}, "search": "The learned potential PET-MAD began 18 scans and 40 guesses with the bonds half made, and refined the lowest. DFT tried 4 of its lowest paths, and a lower one may exist. Moves between sites are taken to be faster than the step.", "known_errors": ["Against 15 barriers of small molecules on Ru, Rh, Ir and NiAl, derived from measurements (three are those of functionals that match molecular beams, one of them RPBE), the mean absolute error was 0.41 eV (46% of the mean size) in rev-vdW-DF2, 0.50 (55%) in r²SCAN+rVV10, 0.35 (39%) in optB88-vdW and 0.16 (18%) in RPBE. On average rev-vdW-DF2 put the 7 from the gas 0.56 eV (77%) too low, the 5 splittings on the surface 0.29 eV (31%) too low and the 3 recombinations 0.28 eV (22%) too high. In rev-vdW-DF2, 29 differences between them of over 0.2 eV (0.87 on average) were 58% off, and 86% had the right sign. So rev-vdW-DF2 missed our pass mark (0.2 eV and 25%, with differences under 50% off and 85% right in sign). RPBE met it. Trends between faces are barely tested. No measured case had a halogen, a precursor or a large ligand, or was on Mo or a silicide.", "In all 26 whole reactions that were checked against tabulated enthalpies (of metal halides, carbonyls and RuO₄), all four methods put the way from the gaseous precursor to the film too far uphill, by a mean 1.6 to 1.9 eV a molecule (47% to 57% of the mean size). Their spread doesn't show this error, and how it's shared among the steps is unknown.", "That check is of clean faces. Among spectators only two values were checked, water's binding among O on Ru and CO's barrier to burning among O on Rh (with 0.44 of a layer, against the measured 0.5), and the mean absolute error was 0.18 eV (20% of the mean size) in rev-vdW-DF2, 0.33 (37%) in r²SCAN+rVV10, 0.18 (21%) in optB88-vdW and 0.27 (30%) in RPBE. These are too few for a pass.", "A lower arrangement may exist. A fragment that is no step's reactant has seldom had such a start.", "Of 161 random states and tops on covered faces, a search twice as long from another seed found one lower by over 0.1 eV for 29 (18%), by 1.12 eV at most, and only a higher one for 25. It found one for 1 of the 2 that had none.", "In 14 random cases with no spin in the narrower cells, VASP's r²SCAN+rVV10 gave the saddles' heights over their two ends within 0.008 eV of this program's on average (1.0% of their mean size), and 0.04 eV at worst."], "outcome": "The top is a saddle that was converged on DFT's forces, with a negative curvature along its mode. DFT relaxations from its two sides gave the structures before and after it. Those could stop at 0.05 eV/Å, so either may be a shelf and no true minimum.", "top_above_the_reactants_eV": {"covered": {"rev-vdW-DF2": 0.02, "r²SCAN+rVV10": 0.02, "optB88-vdW": 0.04, "RPBE": -0.12, "range": "0.16 eV, of values near zero (0.02 eV without RPBE)"}, "clean": {"rev-vdW-DF2": 0.16, "r²SCAN+rVV10": 0.1, "optB88-vdW": 0.23, "RPBE": 0.29}}, "top_above_the_free_molecule_eV": {"covered": {"rev-vdW-DF2": -0.9, "r²SCAN+rVV10": -1.13, "optB88-vdW": -0.91, "RPBE": -0.14, "range": "0.99 eV, 129% of their mean size (0.23 eV without RPBE)", "signs": "agree"}, "clean": {"rev-vdW-DF2": -0.82, "r²SCAN+rVV10": -1.03, "optB88-vdW": -0.8, "RPBE": 0.08}}, "top_above_the_products_eV": {"covered": {"rev-vdW-DF2": 0.35, "r²SCAN+rVV10": 0.28, "optB88-vdW": 0.38, "RPBE": 0.51, "range": "0.23 eV, 61% of their mean size (0.10 eV without RPBE)"}, "clean": {"rev-vdW-DF2": 0.23, "r²SCAN+rVV10": 0.16, "optB88-vdW": 0.25, "RPBE": 0.38}}, "reaction_energy_eV": {"covered": {"rev-vdW-DF2": -0.34, "r²SCAN+rVV10": -0.26, "optB88-vdW": -0.34, "RPBE": -0.63, "range": "0.37 eV, 94% of their mean size (0.08 eV without RPBE)", "signs": "agree"}, "clean": {"rev-vdW-DF2": -0.06, "r²SCAN+rVV10": -0.05, "optB88-vdW": -0.02, "RPBE": -0.09}}, "rise_of_the_top_from_the_clean_face_eV": {"rev-vdW-DF2": -0.08, "r²SCAN+rVV10": -0.09, "optB88-vdW": -0.11, "RPBE": -0.23, "range": "0.15 eV, 118% of their mean size (0.03 eV without RPBE)", "signs": "agree"}, "rates": {"about": "By transition-state theory, at kT/h over the highest in free energy of the top and the two sides, with no tunnelling, diffusion or count of equivalent paths. Where two fragments meet, a constant is per site, and is to be multiplied by both coverages. The adsorbate's atoms vibrate harmonically on a rigid slab, with imaginary modes and those under 50 cm⁻¹ raised to that, which understates the entropy of what is loosely bound. They leave out the layer's own vibrations and the entropy of its arrangements.", "°C": [200, 300, 400], "forward": {"rev-vdW-DF2_zero_point_change_to_the_top_eV": -0.01, "rev-vdW-DF2_prefactor_over_the_top_at_300_°C_per_s": "8.2e+12", "log10_rate_constant_per_s": {"rev-vdW-DF2": [12.9, 12.9, 12.9], "r²SCAN+rVV10": [12.8, 12.9, 12.9], "optB88-vdW": [12.6, 12.7, 12.7], "RPBE": [13.0, 13.1, 13.1], "range": [0.4, 0.4, 0.4], "range_without_RPBE": [0.3, 0.2, 0.2]}}, "backward": {"rev-vdW-DF2_zero_point_change_to_the_top_eV": 0.01, "rev-vdW-DF2_prefactor_over_the_top_at_300_°C_per_s": "3.4e+11", "log10_rate_constant_per_s": {"rev-vdW-DF2": [7.7, 8.4, 8.8], "r²SCAN+rVV10": [8.5, 9.0, 9.4], "optB88-vdW": [7.5, 8.2, 8.7], "RPBE": [4.8, 6.0, 6.9], "range": [3.7, 3.0, 2.5], "range_without_RPBE": [1.0, 0.8, 0.7]}}, "from_the_gas": {"about": "Of an ideal gas that is trapped at every collision, and then either leaves or takes this step, on 15 sites a nm².", "collisions_per_site_and_s_at_10_Pa": [9500.0, 8600.0, 8000.0], "log10_chance_per_collision": {"rev-vdW-DF2": [0.0, 0.0, 0.0], "r²SCAN+rVV10": [0.0, 0.0, 0.0], "optB88-vdW": [0.0, 0.0, 0.0], "RPBE": [-5.1, -4.9, -4.7], "range": [5.1, 4.9, 4.7], "range_without_RPBE": [0.0, 0.0, 0.0]}}}, "in_rev-vdW-DF2": {"apart": {"Al(CH3)3*": "Al to 2 Al; C to 1 Al", "Al(CH3)2*": "Al to 3 Al", "CH3*": "C to 1 Al"}, "along_the_path": {"before": {"eV_against_the_top_on_the_structures_mesh": 0.0, "parting_Al1–C2_Å": 2.35, "bonded": "Al to 2 Al; C to 1 Al"}, "top": {"eV_against_the_top_on_the_structures_mesh": 0.0, "parting_Al1–C2_Å": 2.52, "bonded": "Al to 2 Al; C to 1 Al"}, "after": {"eV_against_the_top_on_the_structures_mesh": -0.19, "parting_Al1–C2_Å": 3.8, "bonded": "Al to 2 Al; C to 1 Al"}}, "at_the_top": {"bonds_to_the_slab_Å": {"Al1–Al(l)": [2.69, 2.92], "C2–Al(l)": [2.05]}, "own_bonds_Å": {"Al1–C2": 2.52, "Al1–C6": 1.98, "Al1–C10": 1.98}, "bader_charge_e": -0.44, "bader_charges_e": {"Al1": 1.81, "C2": -0.81, "C6": -0.72, "C10": -0.7}, "work_function_eV": {"the_layer_alone": 4.32, "with_it": 4.23}, "wavenumbers_cm-1": "33i 44 65 75 86 95 119 141 155 193 204 216 417 537 550 575 598 626 660 661 691 1168 1174 1188 1372 1390 1391 1395 1398 1413 2898 2912 2923 2938 2983 2989 2991 3000 3016", "structure_Å": "Al1 0.00 0.00 4.95; C2 -2.50 0.31 5.06; H3 -2.05 -0.29 5.87; H4 -3.55 -0.04 5.07; H5 -2.50 1.37 5.37; C6 0.24 -1.87 5.54; H7 0.00 -1.96 6.62; H8 1.29 -2.18 5.41; H9 -0.38 -2.61 5.01; C10 0.36 1.46 6.23; H11 -0.22 2.37 6.03; H12 0.11 1.13 7.26; H13 1.42 1.74 6.22; Al(l) 0.58 0.73 2.43; Al(l) -2.21 0.08 3.05"}}, "notes": ["Where a top lies below the reactants or the products, the barrier is only the rise to the higher of those."], "doubts": ["Some of these results are doubtful; see the notes after them."], "notes_on_the_results": {"doubts": ["Al(CH3)3* moves an atom of the slab or the layer by 0.87 Å, so it doesn't simply lie on the face as that was cut.", "In rev-vdW-DF2 2 of 5 starts of Al(CH3)3* didn't stay as they were. The lowest of those became Al(CH3)2* + CH3*, 0.20 eV below the given state, which may be short-lived.", "The top moves an atom of the slab or the layer by 0.89 Å, so it doesn't simply lie on the face as that was cut."]}, "run_times": ["a search for a fragment's layers with the learned potential PET-MAD (116 atoms): 3,541 s on 16 vCPUs (AMD EPYC).", "anneals by molecular dynamics, and relaxations with a learned potential, and not DFT (111 atoms): 121 s on one shared H100.", "relaxations with a learned potential, and not DFT (111 atoms): 2 s on one shared H100.", "rev-vdW-DF2 relaxation of a slab in our DFT code, 8 runs (111 atoms): 81 to 189 s each on 16 vCPUs (AMD EPYC).", "rev-vdW-DF2 single point on a slab in our DFT code, with a search for lower electronic states, 4 runs (111 to 124 atoms): 62 to 833 s each on 16 vCPUs (AMD EPYC, Intel Xeon).", "a search for a fragment's poses with the learned potential PET-MAD (124 atoms): 1,054 s on 16 vCPUs (AMD EPYC).", "a search for a step's saddles with the learned potential PET-MAD (124 atoms): 788 s on 16 vCPUs (Intel Xeon).", "rev-vdW-DF2 search for a saddle and its ends in our DFT code, with the learned potential PET-MAD choosing the steps (124 atoms): 3,996 s on 16 vCPUs (Intel Xeon).", "r²SCAN+rVV10 single point on a slab in our DFT code, with a search for lower electronic states, 2 runs (111 to 124 atoms): 134 to 182 s each on 16 vCPUs (AMD EPYC).", "optB88-vdW single point on a slab in our DFT code, with a search for lower electronic states, 2 runs (111 to 124 atoms): 56 to 100 s each on 16 vCPUs (AMD EPYC).", "RPBE single point on a slab in our DFT code, with a search for lower electronic states, 2 runs (111 to 124 atoms): 37 to 63 s each on 16 vCPUs (AMD EPYC, Intel Xeon).", "rev-vdW-DF2 force constants of an adsorbate by finite differences in our DFT code, 3 runs (124 atoms): 1,059 to 4,062 s each on 16 vCPUs (AMD EPYC, Intel Xeon)."]}